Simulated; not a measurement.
{"formula": "La2YPd2", "space_group": "P4/mbm", "property": "optical response and colour of a metal", "method": {"name": "r²SCAN", "program": "dft", "known_error": "In our tests on 21 metals, its reflectance near 633 nm missed the measured one by 4 percentage points in the median, but by 19 to 28 in copper, TiN and AuAl₂, and in an earlier test by 38 in VN."}, "notes": ["The spectrum is that of independent particles, without local fields or spin–orbit coupling. The free electrons' damping isn't calculated, but taken as 0.1 eV. The transitions between bands are smeared by 0.1 eV, and their lifetimes, which would smooth peaks and dips, are left out.", "A reflectance is a flat surface's at normal incidence, and the colour is that of its mirror reflection in daylight. They and ε are means over polarisations. The film is free-standing and has that mean ε, and the sunlight is AM1.5G. The sphere is far smaller than the wavelength, and a value for a range is a mean over photon energy.", "r²SCAN misplaces the f levels of La, so the transitions from or to them are unreliable.", "The lowest plasmon is taken as the first energy at which ε₁ rises through zero with an ε₂ under 2, or under 5 if that zero is sharp. The strongest peak of energy loss can lie far higher. Over 8 eV ε₁ often grazes zero, so the plasmon can be many eV wide, and another zero could have counted. Its energy hasn't been tested against measurement."], "values": {"unscreened_plasma_energy_of_free_electrons_eV": 2.64, "least_unscreened_plasma_energy_over_polarisations_eV": 2.44, "polarisation_of_plasmon_and_onset": "along c", "lowest_plasmon_eV": 10.48, "interband_onset_eV": null, "reflectance_percent": {"450 nm": 50, "550 nm": 53, "633 nm": 55, "650 nm": 56}, "permittivity_at_633_nm": {"ε1": -3.4, "ε2": 16}, "interband_ε2": {"0.5 eV": 72, "0.75 eV": 52, "1 eV": 38, "1.25 eV": 36, "1.5 eV": 23, "2 eV": 16, "3 eV": 10, "5 eV": 6.2}, "plasmonic_quality_−ε1/ε2_at_633_nm": 0.21, "colour_CIELAB": {"L*": 78, "a*": 0, "b*": 3, "C*": 3}, "sunlight_absorbed_by_an_opaque_piece_percent": 41, "daylight_through_a_10_nm_film_percent": 28, "width_of_hyperbolic_range_eV": 0.0, "absorption_of_a_small_sphere_in_water_um2_per_um3": {"400 to 700 nm": 20, "700 to 1350 nm": 5.4}, "mean_interband_ε2_from_800_to_2500_nm": 42}, "structure": {"cell": {"a": 8.019, "c": 4.116}, "sites": [["La", "4g", 0.1694, 0.6694, 0], ["Y", "2b", 0, 0, 0.5], ["Pd", "4h", 0.3701, 0.8701, 0.5]], "relaxed_in": "r²SCAN", "starting_structure": "a calculated one from the Open Quantum Materials Database"}, "ground_state": {"method": "r²SCAN", "program": "dft", "energy_above_hull_meV_per_atom": 43, "magnetic_order": "none"}, "notes_on_the_results": {"notes": ["The free electrons' plasma energy is 2.64 eV (2.4 across c and 3.0 along c). The plasmon is given for light polarised along c, where the crystal conducts best. That polarisation's ε₁ first rises through zero at 2.68 eV, but with an ε₂ of 10 that is too damped to count as a plasmon. The lowest zero that is sharp, or has little loss, is the plasmon at 10.48 eV.", "For light polarised along c, the ε₂ of the transitions between bands is already over 1 at 0.3 eV, the lowest energy that is looked at, so no onset is given. A clear window, in which it stays under 1 just above the plasmon, is looked for only where the plasmon lies under 5 eV.", "At 633 nm, depending on the polarisation, it reflects 53% across c and 58% along c, a contrast of 5 points.", "The absorption of a small sphere of it in water has no strong, clear peak between 0.5 and 5 eV, but rises to 86 μm² per μm³ by 5 eV. The sphere's plasmon needs ε₁ near −3.5 and a small ε₂.", "From 2.69 eV to 2.98 eV, ε₁ is negative for one polarisation and positive for another, and that is the widest of several such stretches. But to count as hyperbolic it has to be larger in size than ε₂ in both, and no such range is 0.05 eV wide. Within that stretch it comes nearest at 2.88 eV, where ε is −3.4 + 9.9i across c and 0.37 + 11i along c."]}, "run_times": {"this_property": ["r²SCAN single point with independent-particle optics (10 atoms, 216 k-points, 221 bands, k·p interpolation between the k-points): 1.7 min on 4 vCPUs (AMD EPYC)."]}}